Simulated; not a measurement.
{"formula": "Cs2NaErCl6", "space_group": "Fm-3m", "property": "point defect", "of": {"defect": "Zr on Er's site"}, "method": {"name": "HSE06 supercell at one k-point, with the atoms held where r²SCAN+rVV10 left them after a search in PBEsol, and corrected for its size", "program": "VASP 6.6.1, with our DFT code for the band gap and the permittivities, and pydefect 0.10.1 for the correction"}, "notes": ["Charges from +1 to −3 were calculated, in a supercell of 50 atoms whose images lie 10.6 Å apart. There, at one mean-value k-point, away from Γ, VASP relaxed 20 defect structures with PBEsol, and then, with r²SCAN+rVV10, the best at each charge that the defect held. A relaxation stops, often at its first step in the second functional, once it is predicted to gain under 4 meV more in the first or 8 meV in the second, and that gain is counted. One that runs out of steps may have up to 50 meV left. The size correction (after Kumagai and Oba) uses a static permittivity of 7.1.", "Where Zr has a partly filled d or f shell, its levels are less sure, since its structures and spins come from semilocal functionals, and a hybrid too can misplace such a shell.", "Each charge's spin was chosen at a k-point that splits degenerate levels, and in PBEsol unless another came close there, so a higher one may be the true one. Only the nearest neighbours are listed, so longer bonds may be left out.", "The remaining notes are on the crystal's structure and ground state.", "Er is calculated as trivalent, with its 4f electrons held in the core, so their moment and levels are left out. Its PAW file is pslibrary's, regenerated with an added f projector that was set by agreement with VASP.", "The gap in r²SCAN+rVV10 is usually too narrow, but the 4f levels that are left out, above all Pr's and Tb's, can really lie inside a wide gap, and make the real one narrower still."], "caution": "Some of these results are doubtful; see the notes after them.", "structure": {"cell": {"a": 10.59}, "sites": [["Cs", "8c", 0.25, 0.25, 0.25], ["Na", "4a", 0, 0, 0], ["Er", "4b", 0.5, 0.5, 0.5], ["Cl", "24e", 0.2555, 0, 0]], "relaxed_in": "r²SCAN+rVV10", "starting_structure": "a calculated one from the Materials Project"}, "values": {"host_band_gap_eV": 6.71, "stable_charges": [1, 0, -1], "further_charges_may_be_stable": true, "transition_levels": [{"charges": "+1/0", "above_valence_band_eV": 4.1, "below_conduction_band_eV": 2.61}, {"charges": "0/-1", "above_valence_band_eV": 5.67, "below_conduction_band_eV": 1.04}]}, "ground_state": {"method": "r²SCAN+rVV10", "program": "our DFT code", "energy_above_hull_meV_per_atom": 0, "magnetic_order_without_4f_moments": "none"}, "notes_on_the_results": {"notes": ["VASP then ran HSE06 on five of the defect's structures and on the perfect cell, with the atoms held. Those are the states that were stable in r²SCAN or might become so, with any other spin that lay lowest in PBEsol but that neither of the two could hold, and the hybrid hasn't tested any other charge. The valence-band top is the perfect cell's highest level, moved by r²SCAN's step from its k-point to the true top, and the gap of 6.7 eV is HSE06's by our DFT code. The 4f electrons of Er are held in the core, so any band edge, level or trapping that they would bring is left out.", "As the Fermi level rises through the gap, the defect's charge goes from +1 to 0, then −1. (+1/0) lies 4.10 eV above the valence-band top and 2.61 eV below the conduction-band bottom. (0/−1) lies 5.67 eV above the valence-band top and 1.04 eV below the conduction-band bottom.", "Counting from the valence-band top, the study from r²SCAN+rVV10's energies, in the same gap, has (+1/0) at 4.13 eV; (0/−1) at 5.60 eV.", "At a charge of +1, it has 6 Cl at 2.48 Å, where Er had 6 Cl at 2.59 Å. At a charge of 0, with one unpaired electron and 97% of the atoms' spin on one Zr, it has 6 Cl at 2.53 to 2.56 Å, where Er had 6 Cl at 2.59 Å. At a charge of −1, with two unpaired electrons and 98% of the atoms' spin on one Zr, it has 6 Cl at 2.64 Å, where Er had 6 Cl at 2.59 Å.", "At a charge of −3 the run of a structure that isn't among the stable ones in r²SCAN didn't finish soundly, and is left out.", "HSE06 often makes so wide a gap too narrow, by a few tenths of an eV or, in the widest, by over 2 eV, so levels may lie further from one edge or both than is given, and one just inside the true gap may be missed."], "on_the_method": {"known_error": "Twenty donors' levels were 0.13 eV from measured ones on average, but the eight deeper than 0.1 eV were 0.3 off and the worst 1.2."}}, "run_times": {"this_property": ["Our DFT code, r²SCAN single point, 2 runs (10 atoms): 7 s (3×3×3 k-mesh) and 7 s (5×5×5 k-mesh) on 4 vCPUs (AMD EPYC).", "Our DFT code, r²SCAN single point with band energies, 3 runs (10 atoms): from 7 s (3×3×3 k-mesh, bands at 2 k-points) to 10 s (3×3×3 k-mesh, bands at 20 k-points) on 4 vCPUs (AMD EPYC), summing to 26 s.", "Our DFT code, HSE06 single point (10 atoms, 16 k-points): 16 s on 16 vCPUs (AMD EPYC).", "Our DFT code, r²SCAN DFPT Γ-point phonons, permittivity and Born charges with their ground state (10 atoms, 3×3×3 k-mesh, 4×4×4 k-mesh for the field's response in a reduced basis, 10×10×10 k-mesh for the sum of the electric susceptibility): 4.0 min on 4 vCPUs (AMD EPYC).", "pydefect, finite-size charge corrections, 25 runs: 2 to 4 s each on 4 vCPUs, summing to 64 s.", "Its runs, timed or not, include those on the perfect crystal, and the semilocal search for the defect's structures."]}}